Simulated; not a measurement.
{"formula": "CsIrTaO6", "space_group": "Imma", "property": "magnetic ground state among collinear orders", "method": {"name": "r²SCAN", "program": "dft", "known_error": "On insulators without a U in our tests, it told rightly whether a magnet has a net moment or is an antiferromagnet in 124 of 135, missed measured ordered moments by 0.4 μB on average, and gave an order to 9 of 22 that really have none. Its competing phases and elements may have used any of our builds. Put on one zero, their energies agreed within 0.13 meV per atom in nine of ten, but about one magnetic run in fifty ended in another state."}, "notes": ["The moments are spins alone, and a site's is that within a sphere whose radius is about 0.4 of its atom's shortest bond. That holds only a third to three quarters of a 4d or 5d ion's spin.", "A label such as O1 counts that element's sites, in the structure's order.", "The values with spin–orbit coupling rest on a further run, with no atom moved and the spins started along c. All the others leave it out.", "The ground state's band edges weren't searched for again with spin–orbit coupling, so its gap with that may be too wide. The ground state's two gaps alone don't show whether spin–orbit coupling has inverted the bands.", "The magnetic orders were compared without spin–orbit coupling, which is strong on Ir, and can change which is lowest."], "caution": "Some of these results are doubtful; see the notes after them.", "values": {"magnetic_order": "antiferromagnetic", "kind_of_order_is_decided_in_this_method": true, "net_moment_μB_per_formula_unit": 0.0, "site_moments_μB": {"Ir": [1.01, -1.01], "O1": [0.25, -0.25, 0.0], "O2": [0.06, -0.06, 0.01, -0.01], "O3": [0.26, -0.26, 0.14, -0.14]}, "with_spin_orbit": {"sizes_of_spin_moments_μB": {"Ir": 0.92, "O": {"from": 0.01, "to": 0.25}}}, "without_it_on_the_same_k_points": {"sizes_of_spin_moments_μB": {"Ir": 1.01, "O": {"from": 0.01, "to": 0.26}}}, "list_of_orders": [{"order": "spins opposed in none of the Ir–Ir pairs at 3.62 Å, all at 6.37 Å and none at 7.38 Å", "energy_meV_per_magnetic_atom": -4.4}, {"order": "spins opposed in none of the Ir–Ir pairs at 3.62 Å, half at 6.37 Å and all at 7.38 Å", "energy_meV_per_magnetic_atom": -3.7}, {"order": "parallel spins", "energy_meV_per_magnetic_atom": 0}, {"order": "the ground state's order (spins opposed in half of the Ir–Ir pairs at 3.62 Å, half at 6.37 Å and none at 7.38 Å)", "energy_meV_per_magnetic_atom": 8.7}, {"order": "spins opposed in all of the Ir–Ir pairs at 3.62 Å, all at 6.37 Å and none at 7.38 Å", "energy_meV_per_magnetic_atom": 29}]}, "structure": {"cell": {"a": 7.219, "b": 7.378, "c": 10.382}, "sites": [["Cs", "4e", 0, 0.25, 0.6264], ["Ir", "4c", 0.25, 0.25, 0.25], ["Ta", "4a", 0, 0, 0], ["O", "4e", 0, 0.25, 0.3133], ["O", "4e", 0, 0.25, 0.9362], ["O", "16j", 0.1923, 0.067, 0.1268]], "relaxed_in": "r²SCAN", "starting_structure": "a calculated one from the Alexandria database"}, "ground_state": {"method": "r²SCAN", "program": "dft", "energy_above_hull_meV_per_atom": 12}, "notes_on_the_results": {"notes": ["By their coarse meshes of k-points, the list's energies can be several meV off.", "Spins are opposed in half of the Ir–Ir pairs at 3.61 Å. The spins form (101) layers 3.0 Å apart, two up and two down.", "This is the lowest state found from nine collinear starts. The list's distances and energies, per Ir, are from rougher runs with fewer k-points, on the structure relaxed from parallel spins. With the two compared states relaxed and with the full k-points, this state lies 6.4 meV per Ir below parallel spins. The order that is lowest in the list ends 1.9 meV per Ir above this one. The list leaves out further states, from +9.1 up. In the list, the state at 0 is a metal.", "In its magnetic order, a distortion shifts atoms by up to 0.05 Å, which is averaged out in the structure that is given. Before that averaging, Ir has 6 O (2 at 1.89, 1 at 1.91 and 3 at 1.93 Å).", "Without a U, the gap in r²SCAN of a compound with moments on an open d shell can be several times too narrow."]}}